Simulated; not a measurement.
{"formula": "Rb2CdP2O7", "space_group": "P2_1/c", "property": "electronic permittivity and Born charges", "method": {"name": "HSE06 perturbation theory, with the ions held, on the structure from r²SCAN", "program": "dft", "known_error": "In our tests of HSE06 on 19 crystals without moments, the electronic permittivity was typically 2% from the measured one, and at worst 35% too low."}, "notes": ["The indices and the reflectance, at normal incidence, hold well below the gap and above the vibrations, and the polarisability is by Clausius and Mossotti's relation. A single permittivity is a mean over directions, and the single index and the reflectance follow from the mean electronic permittivity. The principal indices are listed lowest first, and the birefringence is their spread.", "Tensors have x along a and y in the plane of a and b, and a Born tensor is that of the atom at its site's listed position, with a row for each direction of the field. An element's sites are numbered in the structure's order.", "The structure's stability wasn't tested in HSE06.", "The remaining notes are on the crystal's structure and ground state.", "The gap in r²SCAN is typically 20 to 30% too narrow, by our tests."], "structure": {"cell": {"a": 5.391, "b": 9.946, "c": 15.614, "beta": 92.59}, "sites": [["Rb", "4e", 0.2152, 0.1553, 0.0749], ["Rb", "4e", 0.2373, 0.0204, 0.389], ["Cd", "4e", 0.2397, 0.1142, 0.8126], ["P", "4e", 0.2607, 0.7249, 0.2733], ["P", "4e", 0.2549, 0.7451, 0.5873], ["O", "4e", 0.016, 0.7037, 0.7876], ["O", "4e", 0.0893, 0.6232, 0.6001], ["O", "4e", 0.162, 0.659, 0.0189], ["O", "4e", 0.2439, 0.6646, 0.1764], ["O", "4e", 0.294, 0.6017, 0.3303], ["O", "4e", 0.4798, 0.6795, 0.782], ["O", "4e", 0.4712, 0.2082, 0.9188]], "relaxed_in": "r²SCAN", "starting_structure": "a calculated one from the Materials Project"}, "values": {"electronic_permittivity": 2.32, "refractive_index": 1.52, "principal_refractive_indices": [1.512, 1.518, 1.539], "birefringence": 0.027, "reflectance_below_the_gap": 0.043, "electronic_polarisability_Å3_per_formula_unit": 15.3, "electronic_permittivity_tensor": [[2.37, 0, 0], [0, 2.3, 0], [0, 0, 2.29]], "born_charges_e": [{"site": "Rb1", "mean": 1.25, "tensor": [[1.24, -0.02, -0.01], [-0.01, 1.12, -0.06], [0.01, -0.04, 1.39]]}, {"site": "Rb2", "mean": 1.24, "tensor": [[1.14, 0, -0.06], [0, 1.4, 0.06], [-0.08, -0.01, 1.18]]}, {"site": "Cd", "mean": 2.29, "tensor": [[2.64, 0.07, 0.02], [-0.05, 2.26, -0.14], [-0.07, 0.08, 1.95]]}, {"site": "P1", "mean": 3.25, "tensor": [[3.35, 0.05, -0.06], [-0.15, 3.29, -0.64], [0.04, -0.15, 3.13]]}, {"site": "P2", "mean": 3.17, "tensor": [[3.52, 0.22, -0.02], [-0.07, 2.77, -0.11], [0.22, -0.14, 3.22]]}, {"site": "O1", "mean": -1.6, "tensor": [[-2.15, -0.49, -0.08], [-0.52, -1.37, -0.12], [-0.03, -0.06, -1.28]]}, {"site": "O2", "mean": -1.57, "tensor": [[-1.8, -0.6, 0.26], [-0.45, -1.65, 0.09], [0.18, 0.09, -1.27]]}, {"site": "O3", "mean": -1.52, "tensor": [[-1.3, -0.14, -0.16], [-0.16, -1.48, -0.42], [-0.25, -0.62, -1.79]]}, {"site": "O4", "mean": -1.65, "tensor": [[-1.04, -0.04, 0.09], [-0.04, -1.23, 0.29], [0.03, 0.15, -2.68]]}, {"site": "O5", "mean": -1.66, "tensor": [[-1.16, 0.02, -0.04], [0.04, -2.47, 0.6], [-0.07, 0.61, -1.35]]}, {"site": "O6", "mean": -1.59, "tensor": [[-2.03, 0.61, 0.17], [0.54, -1.52, -0.1], [0.1, 0.01, -1.21]]}, {"site": "O7", "mean": -1.61, "tensor": [[-2.4, -0.3, -0.1], [-0.33, -1.12, -0.06], [-0.08, -0.11, -1.29]]}]}, "ground_state": {"method": "r²SCAN", "program": "dft", "energy_above_hull_meV_per_atom": 0, "magnetic_order": "none"}, "run_times": {"this_property": ["HSE06 single point (48 atoms, 4 k-points): 37 s on 16 vCPUs (Intel Xeon).", "HSE06 DFPT permittivity and Born charges with their ground state (48 atoms, 4 k-points, further k-points of its own for the field's response): 1.8 min on 32 vCPUs (AMD EPYC).", "Together these used 68 vCPU-minutes."]}}